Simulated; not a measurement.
{"formula": "Sc2FeRuRh4B2", "space_group": "P4/mbm", "property": "magnetic moments under pressure", "method": {"name": "r²SCAN, from cells of slightly less and more volume with the shape and atoms relaxed, at 0 K", "program": "dft", "known_error": "In our tests of r²SCAN on three strongly magnetic metals, the net moment's fall with pressure was within 12% of the measured one in two of them, but three times too small in YFe₂, and in 29 crystals whose d ln m/d ln V was 1 or more, another meta-GGA found no magnetic order in half, and typically differed by a factor of two in the rest."}, "notes": ["The remaining notes are on the crystal's structure and ground state.", "r²SCAN can give a metal moments that are too large, or that the real one lacks, and can choose the wrong order."], "structure": {"cell": {"a": 9.3, "c": 3.015}, "sites": [["Sc", "4g", 0.1734, 0.6734, 0], ["Fe", "2a", 0, 0, 0], ["Ru", "2c", 0, 0.5, 0.5], ["Rh", "8j", 0.0723, 0.2141, 0.5], ["B", "4g", 0.3768, 0.8768, 0]], "relaxed_in": "r²SCAN", "starting_structure": "a calculated one from the Materials Project"}, "values": {"log_moment_slope_with_log_volume": 0.4, "hydrostatic_bulk_modulus_GPa": 216}, "ground_state": {"method": "r²SCAN", "program": "dft", "energy_above_hull_meV_per_atom": 0, "magnetic_order": "ferromagnetic"}, "notes_on_the_results": {"notes": ["With 2% less and more volume (steps of 0.02 in ln V), and the shape and atoms relaxed, in the same magnetic order, the pressure changes by +4.53 and −4.12 GPa, which is a bulk modulus of 216 GPa. Each 1% of volume changes a by 0.34% and c by 0.31%.", "The integral of the spin density's size, which is 0.54 μB per atom, changes by −0.80% when squeezed and by +0.79% when stretched, so d ln m/d ln V is 0.40. The net moment changes by −0.006 and +0.005 μB per formula unit."]}, "run_times": {"this_property": ["r²SCAN relaxation in a fixed cell, 5 runs (20 atoms, 352 k-points, spin-polarised): from 43 s (1 step) to 91 s (4 steps) on 16 vCPUs (Intel Xeon), summing to 5.4 min."]}}